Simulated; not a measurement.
{"formula": "Pt3Sn", "space_group": "Pm-3m", "property": "surface energy and work function", "of": {"face": "(1 0 0)", "termination": "half a plane of PtSn, with 2 Pt at 2.01 Å beneath it as cut"}, "method": {"name": "r²SCAN on a slab", "program": "dft", "known_error": "In our r²SCAN tests, work functions were 0.2 eV too low on average and up to 0.7 (37 faces of 16 crystals), and five elements' mean surface energies within 21% of measurement; compounds' are untested."}, "notes": ["The surface stress is rough: in our test on one face of a metal, it went from 0.8 to 1.9 N/m with the mesh and the thickness.", "The cut leaves half of one plane on each side, and a face that ends in a whole plane can have very different values.", "The cut breaks 37.0 Pt–Sn (2.85 Å) and 24.7 Pt–Pt (2.85 Å) bonds per nm², for the two new faces together.", "The slab is bare and stoichiometric. A learned potential (PET-OMat) chose its cut and starting positions, from which r²SCAN relaxed it. A reconstruction may have been missed, and no other thickness was tried.", "The values leave out spin–orbit coupling."], "structure": {"cell": {"a": 4.025}, "sites": [["Pt", "3c", 0, 0.5, 0.5], ["Sn", "1a", 0, 0, 0]], "relaxed_in": "r²SCAN", "starting_structure": "a measured one from the Crystallography Open Database", "slab": {"atoms": 32, "thickness_A": 16.1, "surface_cell": {"a": 5.69, "b": 5.69, "gamma": 90.0}}}, "values": {"surface_energy_J_per_m2": 1.7, "work_function_eV": 4.39, "tensile_surface_stress_averaged_over_directions_N_per_m": 1.5, "outer_atoms_move_out_from_slab_middle_A": {"Pt": -0.33, "Sn": -0.21}}, "ground_state": {"method": "r²SCAN", "program": "dft", "energy_above_hull_meV_per_atom": 0, "magnetic_order": "none"}, "notes_on_the_results": {"notes": ["Another cut of this face gives 1.81 J/m², as the mean of its two sides.", "The remaining notes are on the crystal's structure and ground state.", "Spin–orbit coupling takes the ground state's density of states at the Fermi level from 0.30 to 0.37 per eV per atom."]}, "run_times": {"this_property": ["The learned potential PET-OMat, first guess at the structure, which DFT may not use (4 atoms): 11 s on 4 vCPUs (Intel Xeon).", "The learned potential PET-OMat, screening and relaxations of candidate slabs, 3 runs (at most 112 atoms): from 35 s (1 face) to 78 s (8 faces) on 16 vCPUs (AMD EPYC), summing to 2.5 min.", "r²SCAN relaxation in a fixed cell, 6 runs (cell with vacuum): from 45 s (28 atoms, 49 k-points, 4 steps) to 6.7 min (40 atoms, 35 k-points, 4 steps) on 16 vCPUs, summing to 18 min.", "r²SCAN single point, 5 runs (cell with vacuum): from 18 s (28 atoms, 100 k-points) to 84 s (40 atoms, 70 k-points) on 16 vCPUs (AMD EPYC), summing to 4.9 min.", "r²SCAN single point, 6 runs: from 33 s (4 atoms, 3,332 k-points) to 2.8 min (8 atoms, 1,610 k-points) on 4 vCPUs (Intel Xeon), summing to 8.6 min.", "Together these used 7.4 vCPU-hours.", "These runs were for 6 cuts of its faces together."]}}